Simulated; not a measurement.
{"formula": "Gd2Sc2BI5", "space_group": "C2/m", "property": "band gap", "method": {"name": "HSE06, without phonons or spin–orbit coupling, but for the values that name the coupling", "program": "dft", "known_error": "In our tests on 27 semiconductors to which it gave under 1 eV, HSE06 missed the measured gap by 0.2 eV on average."}, "notes": ["Whether the gap is direct is judged in the zone of the magnetic cell, which is 4 times as large as the crystal's primitive cell and folds its bands.", "That is with the moments along c, and is only an estimate, since a magnet's band edges may be other states in the two methods.", "The remaining notes are on the crystal's structure and ground state.", "r²SCAN+rVV10 can choose the wrong magnetic order, or give one to a crystal that really has none."], "caution": "The crystal's structure or ground state is in some doubt; see the notes after the results.", "values": {"band_gap_eV": 0.29, "gap_type": "indirect", "least_direct_gap_eV": 0.41, "band_gap_with_spin_orbit_eV": 0.29}, "structure": {"cell": {"a": 18.728, "b": 3.982, "c": 8.542, "beta": 103.11}, "sites": [["Gd", "4i", 0.5005, 0, 0.2006], ["Sc", "4i", 0.1282, 0, 0.064], ["B", "2a", 0, 0, 0], ["I", "2c", 0, 0, 0.5], ["I", "4i", 0.3298, 0, 0.1596], ["I", "4i", 0.3297, 0, 0.6739]], "relaxed_in": "r²SCAN+rVV10", "starting_structure": "a calculated one from the Open Quantum Materials Database"}, "ground_state": {"method": "r²SCAN+rVV10", "program": "dft", "energy_above_hull_meV_per_atom": 37, "band_gap_eV": 0.19, "band_gap_with_spin_orbit_eV": 0.18, "magnetic_order": "antiferromagnetic"}, "notes_on_the_results": {"notes": ["Spin–orbit coupling doesn't change the gap in r²SCAN+rVV10 on this structure, and so is taken not to change HSE06's.", "The coupling changes the ground state's gap by at most a third, and on average narrows its direct gaps by under a third of the least one, so the bands are taken not to be inverted by it.", "The remaining notes are on the crystal's structure and ground state.", "In its magnetic order, a distortion shifts atoms by up to 0.03 Å, which is averaged out in the structure that is given.", "The ground state's band edges weren't searched for again with spin–orbit coupling, so its gap with that may be too wide."]}, "run_times": {"this_property": ["HSE06 single point with band energies, 3 runs (40 atoms, 4 k-points, spin-polarised): from 2.1 min (bands at 3 k-points) to 8.7 min (bands at 14 k-points) on 32 vCPUs, summing to 13 min.", "PBEsol+U single point, 2 runs (40 atoms, 4 k-points, spin-polarised): 53 to 70 s each on 4 vCPUs (Intel Xeon).", "PBEsol+U search for the lowest filling of the orbitals (40 atoms, 4 k-points, spin-polarised, light settings): 8.1 min on 4 vCPUs (AMD EPYC).", "Together these used 7.7 vCPU-hours."]}}